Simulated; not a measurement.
{"formula": "GaIrS", "space_group": "Pmn2_1", "property": "surface energy and band edges", "of": {"face": "(0 1 0)", "termination": "S, with Ir at 1.62 Å beneath it as cut"}, "method": {"name": "r²SCAN on a slab, with HSE06 for the band edges that are marked so", "program": "dft", "known_error": "In our tests on ten faces, ionisation energies were on average 0.4 eV off in HSE06 and 0.8 in r²SCAN, and up to 1.1 and 1.7 too low (MgO), and seven faces' affinities 0.3 and 0.4 eV off on average, and up to 0.9 and 1.2; the surface energy is untested."}, "notes": ["The band edges are the crystal's own, and leave out the face's states in the gap.", "The cut isn't flat, but goes round some atoms.", "The cut breaks 11.1 Ga–S (2.47 Å) and 11.1 Ir–S (2.47 Å) bonds per nm², for the two new faces together.", "The slab is bare and stoichiometric. A learned potential (PET-OMat) chose its cut and starting positions, from which r²SCAN relaxed it, with its middle held. A reconstruction may have been missed.", "The remaining notes are on the crystal's structure and ground state.", "With spin–orbit coupling a gap in r²SCAN is usually too narrow, so it needn't be nearer the real one than the gap without."], "values": {"surface_energy_J_per_m2": 1.19, "ionisation_energy_eV": 6.6, "electron_affinity_eV": 5.75, "ionisation_energy_hse06_eV": 6.99, "electron_affinity_hse06_eV": 5.72, "gap_at_face_eV": 0.23, "filled_surface_states_above_valence_top_eV": 0.61, "tensile_surface_stress_averaged_over_directions_N_per_m": 0.1, "outer_atoms_move_out_from_slab_middle_A": {"S": 0.14}}, "structure": {"cell": {"a": 2.924, "b": 5.437, "c": 6.151}, "sites": [["Ga", "2a", 0, 0.0778, 0], ["Ir", "2a", 0, 0.2789, 0.3561], ["S", "2a", 0, 0.4225, 0.7376]], "relaxed_in": "r²SCAN", "starting_structure": "a calculated one from the Alexandria database", "slab": {"atoms": 24, "thickness_A": 21.7, "surface_cell": {"a": 2.92, "b": 6.15, "gamma": 90.0}}}, "ground_state": {"method": "r²SCAN", "program": "dft", "energy_above_hull_meV_per_atom": 64, "magnetic_order": "none"}, "notes_on_the_results": {"notes": ["The band edges in HSE06 rest on its gap for the crystal, of 1.26 eV. In our tests on eight semiconductors of Ru or Ir, HSE06's gaps were 0.3 eV wider than measured on average, and r²SCAN's were the nearer in six.", "The values leave out spin–orbit coupling, which takes the crystal's gap from 0.85 to 0.69 eV, and can move both band edges.", "The remaining notes are on the crystal's structure and ground state.", "At its size, the gap in r²SCAN is typically 20 to 40% too narrow, by our tests, and can be under half the real one."]}, "run_times": {"this_property": ["The learned potential PET-OMat, first guess at the structure, which DFT may not use (6 atoms): 6 s on 4 vCPUs (AMD EPYC).", "The learned potential PET-OMat, screening and relaxations of candidate slabs, 4 runs (at most 128 atoms): from 26 s (1 face) to 2.8 min (14 faces) on 16 vCPUs, summing to 5.0 min.", "r²SCAN relaxation in a fixed cell, 13 runs (cell with vacuum): from 23 s (24 atoms, 32 k-points, 6 steps) to 4.6 min (72 atoms, 35 k-points, 6 steps) on 16 vCPUs (Intel Xeon), summing to 22 min.", "r²SCAN single point, 21 runs: from 12 s (6 atoms, 2,090 k-points) to 9.8 min (72 atoms, 70 k-points, cell with vacuum) on 16 vCPUs, summing to 38 min.", "r²SCAN single point, 10 runs: from 10 s (6 atoms, 350 k-points) to 55 s (24 atoms, 50 k-points, cell with vacuum) on 4 vCPUs (Intel Xeon), summing to 4.3 min.", "r²SCAN single point with band energies, 2 runs (cell with vacuum): 36 s (42 atoms, 25 k-points, bands at 16 k-points) and 37 s (24 atoms, 50 k-points, bands at 34 k-points) on 16 vCPUs (Intel Xeon).", "r²SCAN single point with band energies, 2 runs (6 atoms, bands at 1 k-point): 5 s (225 k-points) and 6 s (250 k-points) on 4 vCPUs (Intel Xeon).", "HSE06 single point with band energies (6 atoms, 225 k-points, bands at 8 k-points): 25 s on 16 vCPUs (Intel Xeon).", "HSE06 single point (6 atoms, 225 k-points): 46 s on 16 vCPUs (AMD EPYC).", "HSE06 single point, 5 runs (cell with vacuum): from 39 s (18 atoms, 18 k-points) to 7.0 min (48 atoms, 12 k-points) on 16 vCPUs (Intel Xeon), summing to 15 min.", "Together these used 22 vCPU-hours.", "These runs were for 6 cuts of its faces together."]}}